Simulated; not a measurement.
{"formula": "Ba7B4S13", "space_group": "C2/c", "property": "orbital make-up of the electronic states", "method": {"name": "r²SCAN+rVV10, with Löwdin's projections of the states", "program": "our DFT code", "known_error": "In our tests on 61 crystals, our DFT code and VASP agreed within 0.05 eV on a centre and 1 point on a share nine times in ten, but another choice of orbitals often changes a share by 10 to 60% of itself, and typically moves a centre by 0.1 eV, or by 0.3 for an early metal's d and 0.7 for a metal's p."}, "notes": ["Our DFT code projects the states on free atoms' orbitals, made orthogonal by Löwdin's method, and our own script averages over energy, so counts and shares are approximate.", "A shell's centre is the mean energy of the middle 80% of its filled states, over all its element's atoms, and its marks are the means around their 10% and 90% points. Its count includes its share of the bonds, so a formally empty shell has one too.", "Energies are from the valence-band top, and states are counted down to −17 eV. A shell may have gaps between its marks, so its centre is a mean and needn't be a level. Weight in a distant band can pull a mark far out, and the centre too.", "The shares of the highest filled and the lowest empty state are means over any states that are degenerate with them. Those within 0.3 eV can differ, since a flatter band nearby can outweigh that state.", "The rest of the states lies in shells that aren't named, such as most elements' outer s, or in no orbital, as between the atoms. Most metals' empty p shells aren't projected on, so their neighbours' counts and shares take in part of that weight.", "The empty d shell of Ba is projected on for the shares, and not for the counts.", "The d shell of Ba is wide enough to take in part of the neighbours' states, so its weight in the filled states can be too high.", "These states are calculated without spin–orbit coupling, which would split Ba 5p.", "The remaining notes are on the crystal's structure and ground state.", "The gap in r²SCAN+rVV10 is typically 20 to 30% too narrow, by our tests."], "values": {"filled_shells": {"Ba 5p": {"electrons_per_atom": 6.0, "centre_eV": -11.73, "lower_mark_eV": -12.6, "upper_mark_eV": -10.9}, "B 2p": {"electrons_per_atom": 2.3, "centre_eV": null, "lower_mark_eV": null, "upper_mark_eV": -2.5}, "S 3p": {"electrons_per_atom": 4.9, "centre_eV": -1.72, "lower_mark_eV": -4.6, "upper_mark_eV": -0.3}}, "shares_within_0.3_eV_of_the_valence_band_top_percent": {"S 3p": 89, "Ba 5d": 7, "the rest": 3}, "shares_within_0.3_eV_of_the_conduction_band_bottom_percent": {"B 2p": 35, "Ba 5d": 28, "S 3p": 24, "the rest": 12}, "shares_of_the_highest_filled_state_percent": {"S 3p": 90, "Ba 5d": 7, "the rest": 2}, "shares_of_the_lowest_empty_state_percent": {"B 2p": 34, "Ba 5d": 32, "S 3p": 23, "the rest": 11}}, "structure": {"cell": {"a": 10.143, "b": 23.911, "c": 10.147, "beta": 90.16}, "sites": [["Ba", "4e", 0, 0.0021, 0.25], ["Ba", "4e", 0, 0.5095, 0.25], ["Ba", "4e", 0, 0.832, 0.25], ["Ba", "8f", 0.1058, 0.3278, 0.0304], ["Ba", "8f", 0.2201, 0.1749, 0.356], ["B", "8f", 0.0992, 0.1167, 0.0676], ["B", "8f", 0.1801, 0.3881, 0.3498], ["S", "4e", 0, 0.7044, 0.25], ["S", "8f", 0.0448, 0.0818, 0.4986], ["S", "8f", 0.0979, 0.1941, 0.0614], ["S", "8f", 0.101, 0.4245, 0.4854], ["S", "8f", 0.1874, 0.3104, 0.347], ["S", "8f", 0.2345, 0.08, 0.1472], ["S", "8f", 0.2426, 0.4234, 0.2053]], "relaxed_in": "r²SCAN+rVV10", "starting_structure": "a measured one from the Crystallography Open Database"}, "ground_state": {"method": "r²SCAN+rVV10", "program": "our DFT code", "energy_above_hull_meV_per_atom": 0, "magnetic_order": "none"}, "notes_on_the_results": {"notes": ["Part of B 2p lies far down, among the s bands, which pull its lower mark down to −12.5 eV, and can pull its centre too, which comes out at −6.17 eV, so neither is given as a value.", "The highest energy at which Ba 5p holds most of the states is −10.82 eV, and the next band begins 1.15 eV above that."]}, "run_times": {"this_property": ["Our DFT code, r²SCAN+rVV10 single point with density of states, 2 runs (48 atoms, 3×3×3 k-mesh, 6×6×6 k-mesh for the density of states): 3.5 to 4.1 min each on 16 vCPUs (AMD EPYC).", "Of these, the runs added for the analysis of the shells (methods run: r²SCAN+rVV10) used 55 vCPU-minutes.", "Of these, the runs added for the analysis of the band edges (methods run: r²SCAN+rVV10) used 66 vCPU-minutes.", "A calculation may also rest on runs that weren't added for it."]}}